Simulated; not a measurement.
{"formula": "Cs2AgAuCl6", "space_group": "I4/mmm", "property": "effective masses", "method": {"name": "r²SCAN+rVV10 without spin–orbit coupling or phonons, as the bare bands' conductivity masses, averaged over each edge's carriers at 300 K", "program": "The DFT code and BoltzTraP2 26.3.1", "known_error": "We have no test on the edges of a gap that may lie between d levels, whose masses depend strongly on the functional."}, "notes": ["A carrier's mass is the harmonic mean over directions.", "The distance to the next band is the least at one k-point, among the states within 0.1 eV of the edge.", "Spin–orbit coupling on its heavy atoms can change the masses markedly.", "Values are capped at 50 mₑ. A heavier mass is only rough, and the interpolation's noise can make it far too light.", "Coordinates of k are in the reciprocal axes of the conventional cell.", "The remaining notes are on the crystal's structure and ground state.", "r²SCAN+rVV10 puts Cu's and Ag's filled d levels too high, so such a compound's gap is typically 1 to 2 eV too narrow, and can close."], "caution": "Some of these results are doubtful; see the notes after them.", "values": {"electron_mass_mₑ": 0.4, "electron_masses_by_direction_mₑ": {"in the ab plane": 0.27, "along c": "over 50"}, "electron_density_of_states_mass_mₑ": 2.4, "effective_density_of_conduction_states_at_300_K_per_cm3": 9.4e+19, "conduction_bottom_at": "near k = (0.5, 0, 0)", "distance_to_the_next_conduction_band_eV": 3.43, "hole_mass_mₑ": 0.49, "hole_masses_by_direction_mₑ": {"in the ab plane": 0.5, "along c": 0.46}, "hole_density_of_states_mass_mₑ": 1.4, "effective_density_of_valence_states_at_300_K_per_cm3": 4e+19, "valence_top_at": "near k = (0.28, 0, 0)", "distance_to_the_next_valence_band_eV": 1.11}, "structure": {"cell": {"a": 7.199, "c": 10.977}, "sites": [["Cs", "4d", 0, 0.5, 0.25], ["Ag", "2a", 0, 0, 0], ["Au", "2b", 0, 0, 0.5], ["Cl", "4e", 0, 0, 0.2188], ["Cl", "8h", 0.2698, 0.2698, 0]], "relaxed_in": "r²SCAN+rVV10", "starting_structure": "a measured one from the Crystallography Open Database"}, "ground_state": {"method": "r²SCAN+rVV10", "program": "dft", "energy_above_hull_meV_per_atom": 0, "magnetic_order": "none"}, "notes_on_the_results": {"notes": ["Electrons, whose edge lies at a point near k = (0.5, 0, 0): 0.27 mₑ in the ab plane and 110 along c, with a harmonic mean of 0.40. Their density-of-states mass, with all bands and valleys, is 2.40 mₑ. At the edge's own wavevector, the next band lies 3.88 eV higher. Among the states within 0.1 eV of the edge, that vertical distance falls to about 3.43 eV.", "The gap of these bands, 0.48 eV, is well under HSE06's with spin–orbit coupling, 1.07, so a light band's mass is probably too light.", "The remaining notes are on the crystal's structure and ground state.", "Its volume ends 5% smaller than in the measured structure from which it began, which is beyond the usual error.", "Learned potentials relaxed some other structures of this formula and put them higher, and DFT didn't calculate them, so one may still be lower."]}, "run_times": {"this_property": ["r²SCAN+rVV10 single point with band energies, 2 runs (10 atoms, 75 k-points): 9 s (bands at 2 k-points) and 21 s (bands at 27 k-points) on 4 vCPUs.", "r²SCAN+rVV10 single point with band energies, 5 runs (10 atoms, 75 k-points): from 13 s (bands at 252 k-points) to 21 s (bands at 320 k-points) on 16 vCPUs (AMD EPYC), summing to 79 s.", "BoltzTraP2, band interpolation and Boltzmann transport (10 atoms, 2 bands, 653 irreducible k-points): 12 s on 4 vCPUs (Intel Xeon).", "Together these used 24 vCPU-minutes."]}}